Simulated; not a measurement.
{"formula": "RbOH·H2O", "space_group": "Cmc2_1", "property": "point defect", "of": {"defect": "interstitial Cu"}, "method": {"name": "r²SCAN supercell at one k-point, searched from several starting structures in PBEsol, corrected for its size, and set against HSE06's band edges", "program": "VASP 6.6.1, with our DFT code for the band edges and the permittivity, and pydefect 0.10.1 for the correction"}, "notes": ["Charges from +3 to −1 were calculated, in a supercell of 72 atoms whose images lie 10.3 Å apart. There, at one mean-value k-point, away from Γ, VASP relaxed 13 defect structures with PBEsol, and then, with r²SCAN, the best at each charge that the defect held. A relaxation stops, often at its first step in the second functional, once it is predicted to gain under 4 meV more in the first or 8 meV in the second, and that gain is counted. One that runs out of steps may have up to 50 meV left. The size correction (after Kumagai and Oba) uses a static permittivity of 5.1 to 8.0 by axis.", "Each charge's spin was chosen at a k-point that splits degenerate levels, and in PBEsol unless another came close there, so a higher one may be the true one. Only its likeliest places were calculated, so a lower one may have been missed. Only the nearest neighbours are listed, so longer bonds may be left out.", "The remaining notes are on the crystal's structure and ground state.", "The gap in r²SCAN is typically 20 to 30% too narrow, by our tests."], "caution": "Some of these results are doubtful; see the notes after them.", "structure": {"cell": {"a": 4.225, "b": 10.909, "c": 5.973}, "sites": [["Rb", "4a", 0, 0.1526, 0], ["O", "4a", 0, 0.1592, 0.4905], ["O", "4a", 0, 0.4666, 0.1015], ["H", "4a", 0, 0.4892, 0.2582], ["H", "8b", 0.1914, 0.1088, 0.5355]], "relaxed_in": "r²SCAN", "starting_structure": "a calculated one from the Materials Project"}, "values": {"stable_charges": null, "transition_levels": null, "formation_energy_with_fermi_level_at_valence_band_top_eV": null, "formation_energy_with_fermi_level_in_mid_gap_eV": null}, "ground_state": {"method": "r²SCAN", "program": "our DFT code", "energy_above_hull_meV_per_atom": 0, "magnetic_order": "none"}, "notes_on_the_results": {"notes": ["The band edges are HSE06's, by our DFT code, 6.1 eV apart. Aligned by the mean electrostatic potential, HSE06's valence-band top lies 0.79 eV below r²SCAN's, and its conduction-band bottom 0.28 eV above r²SCAN's, whose gap is 5.07 eV with the supercell's settings. Unless it is said below, a deep level stays put while those edges move, so its depth changes by that edge's shift.", "The defect's levels aren't settled, since at a charge of +3 the whole cell rearranged. Started from the same rearrangement, the perfect supercell gains nothing that matters in PBEsol, so the rearrangement is the defect's own, and reaches too far for this cell.", "The study goes on without counting those runs of the defect, so none of the numbers below is settled. As the Fermi level rises through the gap, the defect's charge goes from +3 to +2, then +1, then −1. (+3/+2) lies 0.20 eV above the valence-band top and 5.94 eV below the conduction-band bottom. (+2/+1) lies 1.45 eV above the valence-band top and 4.69 eV below the conduction-band bottom. (+1/−1) lies 4.80 eV above the valence-band top and 1.34 eV below the conduction-band bottom. It takes more than one electron at once (negative U), and there the charge 0 lies 0.16 eV higher.", "At a charge of +1, it has 2 O at 1.81 to 1.85 Å, and 2 Rb atoms have moved 0.7 Å away from it. At a charge of +2, with one unpaired electron and 58% of the atoms' spin on one Cu, it has 3 O at 1.80 to 1.91 Å, and 2 H atoms have moved 0.7 to 0.9 Å off their sites. At a charge of +3, it has 3 O at 1.73 to 1.82 Å, and 3 O atoms have moved 0.7 to 0.9 Å off their sites. At a charge of −1, it has 3 H at 2.03 to 2.34 Å and 1 O at 2.16 Å, and one O atom has moved 1.6 Å away from it.", "Formation energy, not settled: 1.53 eV with the Fermi level in mid-gap (−3.19 eV at the valence-band top and 1.92 eV at the conduction-band bottom), under the conditions of growth that favour the defect most, with a chemical potential, counted from the element at 0 K, of 0.00 eV for Cu, in equilibrium with elemental Cu. Where the energy is below zero, the defect would form until it had moved the Fermi level.", "At a charge of −1 the defect can capture a hole from the valence-band top, which frees 4.64 eV. Its luminescence isn't settled, since its levels aren't, so these numbers are only for information. The atoms then move, by 2.9 amu^½ Å in mass-weighted distance, and give 1.05 eV to phonons, so the emission peaks at 3.59 eV. Of that relaxation, 0.56 eV is the correction for the cell's size, mostly for the ions' polarisation beyond it. The motion and its forces are only those within the cell. By the forces that set off that motion, the phonons' mean energy is 117 meV, and so the Huang–Rhys factor is 9.0. That makes the band 0.83 eV wide at half its height in the cold, and 0.84 eV at 300 K. The two states' parabolas cross 3.1 eV up, which is the classical barrier to capture without light. Any error in HSE06's gap passes into these energies. This capture is at the level (0/−1), 4.64 eV above the valence-band top and 1.50 eV below the conduction-band bottom. That isn't among the levels above, since the state at a charge of 0 misses being stable by 0.16 eV where it comes nearest. In that state, with one unpaired electron and 49% of the atoms' spin on one Cu, it has 1 O at 1.91 Å and 3 H at 2.10 to 2.27 Å, and one H atom has moved 1.5 Å away from it.", "At a charge of +3 at least one starting structure didn't settle, or rearranged the whole cell, and is left out. Where Cu has a partly filled d or f shell, its levels are less sure, since r²SCAN misplaces such a shell. That near the valence-band top, and at so high a charge, (+3/+2) may not lie in the gap at all, given the error of the correction for the cell's size.", "These further numbers aren't settled. Another state at a charge of +3 isn't counted, since the whole cell rearranged. If it is counted, then by r²SCAN's own states, at +3, +2, +1, 0 and −1, (+3/+2) lies 0.81 eV above the valence-band top.", "Another form of this crystal is 1 meV per atom lower, so this one may be unstable to a distortion that this supercell can't hold."], "on_the_method": {"known_error": "This sort of defect wasn't checked systematically, but donors' levels deeper than 0.1 eV were 0.4 eV from measured ones on average, and anion vacancies' 0.6 eV; formation energies were 0.5 eV off for Schottky and Frenkel pairs, nearly all in halides, and a like calculation of neutral oxygen vacancies was 0.8 eV off."}}, "run_times": {"this_property": ["Our DFT code, r²SCAN single point (12 atoms, 80 k-points): 7 s on 4 vCPUs (Intel Xeon).", "Our DFT code, HSE06 single point with band energies (12 atoms, 48 k-points, bands at 1 k-point): 20 s on 16 vCPUs (Intel Xeon).", "Our DFT code, r²SCAN single point with band energies (12 atoms, 144 k-points, bands at 4 k-points): 13 s on 4 vCPUs (Intel Xeon).", "Our DFT code, r²SCAN DFPT Γ-point phonons, permittivity and Born charges with their ground state (12 atoms, 80 k-points, further k-points of its own for the field's response): 17 s on 16 vCPUs (AMD EPYC).", "pydefect, finite-size charge corrections, 17 runs: 2 to 3 s each on 4 vCPUs (AMD EPYC), summing to 41 s.", "Its runs, timed or not, include those on the perfect crystal, and any on an element, but not those behind its hull of competing phases."]}}